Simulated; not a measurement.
{"formula": "CaSn2O2(PO4)2", "space_group": "Fddd", "property": "refractive index and optical absorption", "method": {"name": "r²SCAN by independent particles, moved to HSE06's gap, without excitons, local fields, phonons or spin–orbit coupling", "program": "dft", "known_error": "In our tests on 54 crystals with direct gaps over 1.2 eV, it missed the refractive index measured below the gap by 3% on average, while Abbe numbers were about a quarter too high, and absorption near the edge was often only half the measured."}, "notes": ["The remaining notes are on the crystal's structure and ground state.", "The gap in r²SCAN is typically 20 to 30% too narrow, by our tests."], "structure": {"origin_choice": 2, "cell": {"a": 7.512, "b": 11.807, "c": 16.413}, "sites": [["Ca", "8a", 0.125, 0.125, 0.125], ["Sn", "16d", 0.5, 0.5, 0.5], ["P", "16g", 0.125, 0.125, 0.3301], ["O", "16g", 0.125, 0.125, 0.5467], ["O", "32h", 0.0368, 0.3651, 0.5232], ["O", "32h", 0.1032, 0.0201, 0.8643]], "relaxed_in": "r²SCAN", "starting_structure": "a calculated one from the Materials Project"}, "values": {"refractive_index_at_long_wavelengths": 1.75, "electronic_permittivity": 3.06, "refractive_index_at_589_nm": 1.77, "birefringence_at_long_wavelengths": 0.008, "birefringence_at_589_nm": 0.008, "abbe_number": 53, "onset_of_direct_absorption_at_1_per_μm_eV": 4.81, "onset_above_band_gap_eV": 0.37, "onset_of_direct_absorption_at_10_per_μm_eV": 6.62, "direct_absorption_at_589_nm_per_μm": 0, "efficiency_of_an_ideal_solar_cell_0.5_μm_thick_by_direct_absorption_percent": 0.0}, "ground_state": {"method": "r²SCAN", "program": "dft", "energy_above_hull_meV_per_atom": 64, "magnetic_order": "none"}, "notes_on_the_results": {"notes": ["Every transition is moved up by 1.10 eV, which makes the least direct gap 4.47 eV, as in HSE06. The band gap in HSE06 is 4.44 eV, and without phonons nothing is absorbed between the two.", "The transition across r²SCAN's least direct gap, at Γ, is forbidden or nearly so: its Kane energy 2|p|²/m is under 0.01 eV. The first transition at that point whose mean Kane energy is 1 eV or more lies 0.28 eV higher.", "Direct absorption that is under 1 per μm, but can still matter in a thick piece, begins at the least direct gap of 4.47 eV.", "Some polarisation reaches 1 per μm at 4.76 eV, and at 5.31 eV all of them do, a spread of 0.55 eV. By axis, it is first reached at 5.12 eV along a, 5.31 eV along b and 4.76 eV along c.", "Up to 11 eV, the mean ε₂, smoothed by 0.1 eV, has peaks of 0.53 at 5.9 eV and 3.1 at 9.6 eV.", "The onsets share the error of HSE06's gap. In our tests on crystals other than halides to which it gave 4 to 6 eV, HSE06 missed 14 measured band gaps by 0.4 eV on average, nearly always too narrow, and 28 edges of absorption by as much, either way.", "The remaining notes are on the crystal's structure and ground state.", "The crystal's relaxation began in space group Fdd2 with 30 atoms in the primitive cell, and ended within 0.03 Å of the higher symmetry of space group Fddd."]}, "run_times": {"this_property": ["HSE06 single point with band energies (30 atoms, 3×3×3 k-mesh, bands at 5 k-points): 48 s on 16 vCPUs (AMD EPYC).", "r²SCAN single point with independent-particle optics (30 atoms, 48 k-points, 24-point k-mesh for the optics, 200 bands, k·p interpolation between the k-points): 2.9 min on 4 vCPUs (AMD EPYC).", "r²SCAN single point with independent-particle optics (30 atoms, 48 k-points, 1 k-point for the optics, 55 empty bands): 68 s on 4 vCPUs (AMD EPYC).", "Together these used 29 vCPU-minutes."]}}